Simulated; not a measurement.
{"formula": "Pb2O3", "space_group": "Cmcm", "property": "electric field gradients and quadrupole couplings", "method": {"name": "r²SCAN+rVV10", "program": "dft", "known_error": "In our tests on 74 crystals, 83 quadrupole couplings of various elements lay typically 10% from the measured ones, and within 25% four times in five, though small ones can be far off."}, "notes": ["The gradients are for atoms at rest. Vzz is the tensor's principal value of largest size. A coupling is the size of eQVzz/h, for the isotope's tabulated quadrupole moment Q (Stone, IAEA, INDC(NDS)-0833, 2021). A site's number counts its element's sites in the structure's order.", "Spin–orbit coupling is left out, which can move the gradients at and beside Pb. In our tests it moved some heavy elements' by next to nothing, and Bi's in Bi₂Se₃ by over half.", "We haven't compared a gradient at Pb1 and Pb2 with measurement, so the known error doesn't cover it.", "The remaining notes are on the crystal's structure and ground state.", "The gap in r²SCAN+rVV10 is typically 20 to 30% too narrow, by our tests."], "caution": "The crystal's structure or ground state is in some doubt; see the notes after the results.", "structure": {"cell": {"a": 3.341, "b": 11.045, "c": 8.15}, "sites": [["Pb", "4a", 0, 0, 0], ["Pb", "4c", 0, 0.2707, 0.25], ["O", "4c", 0, 0.9247, 0.25], ["O", "8f", 0, 0.3729, 0.5358]], "relaxed_in": "r²SCAN+rVV10", "starting_structure": "a calculated one from the Alexandria database"}, "values": {"sites": {"Pb1": {"Vzz_1e21_V_per_m2": 18.0, "asymmetry": 0.74}, "Pb2": {"Vzz_1e21_V_per_m2": -18.4, "asymmetry": 0.19}, "O1": {"Vzz_1e21_V_per_m2": -5.99, "asymmetry": 0.69, "Vzz_axis": "along a", "isotope": "17O", "quadrupole_coupling_size_MHz": 3.71, "highest_NQR_line_MHz": 1.03}, "O2": {"Vzz_1e21_V_per_m2": -7.68, "asymmetry": 0.77, "Vzz_axis": "at 86° to its shortest bond (to Pb)", "isotope": "17O", "quadrupole_coupling_size_MHz": 4.75, "highest_NQR_line_MHz": 1.31}}}, "ground_state": {"method": "r²SCAN+rVV10", "program": "dft", "energy_above_hull_meV_per_atom": 16, "magnetic_order": "none"}, "notes_on_the_results": {"notes": ["By Löwdin's projections, O1's p orbital along the axis of Vzz holds 1.75 electrons, and the two across it 1.61 each on average; O2's p orbital along the axis of Vzz holds 1.78 electrons, and the two across it 1.58 each on average. These counts move charge from anions to cations, so they compare only between sites with like neighbours, and to about 0.03 electron. In our tests an imbalance of under 0.2 electron followed the gradient poorly.", "The remaining notes are on the crystal's structure and ground state.", "The crystal lies 16 meV per atom above another structure of this formula, one from the Materials Project in space group P2_1/c."]}, "run_times": {"this_property": ["r²SCAN+rVV10 single point with electric field gradients (10 atoms, 288 k-points): 14 s on 4 vCPUs (AMD EPYC).", "r²SCAN+rVV10 single point (10 atoms, 288 k-points): 15 s on 4 vCPUs (AMD EPYC).", "Together these used 1.9 vCPU-minutes."]}}